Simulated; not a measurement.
{"formula": "Ba8RhCu2", "space_group": "C2/m", "property": "Bader charges", "method": {"name": "r²SCAN+rVV10, with Bader's analysis of the density", "program": "our DFT code", "known_error": "In our tests on over 100 crystals, our DFT code's and VASP's mean charges of an element differed by 0.01 e in the median, and by about 0.3 e at most, in perchlorates, where our DFT code's match a calculation with all the electrons."}, "notes": ["Sites are numbered by element in the order of the structure's list, and are given only where an element's atoms differ by 0.05 e or more.", "A Bader charge is not an oxidation state: in a salt it's usually smaller, and in an alloy it also counts how the atoms share the space.", "Our own script averages the atoms' charges, and gives any maximum of the density on a bond between two like atoms of a non-metal or metalloid to those atoms.", "Electrons between the atoms, as in an electride, count as an atom's unless the density has a maximum there.", "The remaining notes are on the crystal's structure and ground state.", "r²SCAN+rVV10 can give a metal moments that are too large, or that the real one lacks, and can choose the wrong order."], "caution": "The crystal's structure or ground state is in some doubt; see the notes after the results.", "values": {"mean_charges_e": {"Ba": 0.55, "Rh": -1.91, "Cu": -1.26}, "charges_of_unlike_sites_e": {"Ba1": 0.57, "Ba2": 0.38, "Ba3": 0.63}, "mean_basin_volumes_Å3": {"Ba": 51.7, "Rh": 40.9, "Cu": 37.9}}, "structure": {"cell": {"a": 14.843, "b": 8.509, "c": 8.399, "beta": 91.19}, "sites": [["Ba", "4i", 0.1956, 0, 0.8898], ["Ba", "4i", 0.2846, 0, 0.4072], ["Ba", "8j", 0.0358, 0.2451, 0.2467], ["Rh", "2a", 0, 0, 0], ["Cu", "4i", 0.0792, 0, 0.5399]], "relaxed_in": "r²SCAN+rVV10", "starting_structure": "a calculated one from the Alexandria database"}, "ground_state": {"method": "r²SCAN+rVV10", "program": "our DFT code", "energy_above_hull_meV_per_atom": 60, "magnetic_order": "ferromagnetic", "kind_of_order_is_decided_in_this_method": false}, "notes_on_the_results": {"notes": ["The remaining notes are on the crystal's structure and ground state.", "The magnetic order is undecided, since no order with opposed spins was tried."]}, "run_times": {"this_property": ["Our DFT code, r²SCAN+rVV10 single point with Bader charges (11 atoms, 180 k-points, spin-polarised): 14 min on 16 vCPUs (AMD EPYC)."]}}